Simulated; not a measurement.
{"formula": "Cd4ZnS5", "space_group": "R3m", "property": "surface energy and band edges", "of": {"face": "(0 1 -1 20)", "terminations": ["Cd4ZnS5, with Cd4ZnS5 at 2.05 Å beneath it as cut", "Cd4ZnS5, with Cd4ZnS5 at 2.05 Å beneath it as cut"]}, "method": {"name": "r²SCAN on a slab", "program": "dft"}, "notes": ["The cut breaks 6.8 Cd–S (2.52 to 2.54 Å) and 1.7 Zn–S (2.33 to 2.44 Å) bonds per nm², for the two new faces together.", "The slab's two sides end in the same planes, but their atoms may lie differently, so its energy and stress are their means, and any pair of numbers has one for each.", "The slab is bare and stoichiometric. A learned potential (PET-OMat) chose its cut.", "The remaining notes are on the crystal's structure and ground state.", "The gap in r²SCAN is typically 20 to 30% too narrow, by our tests."], "caution": "Some of these results are doubtful; see the notes after them.", "values": {"mean_surface_energy_J_per_m2": null, "ionisation_energy_eV": null, "electron_affinity_eV": null}, "structure": {"cell": {"a": 4.078, "c": 50.371}, "sites": [["Cd", "3a", 0, 0, 0], ["Cd", "3a", 0, 0, 0.1963], ["Cd", "3a", 0, 0, 0.4019], ["Cd", "3a", 0, 0, 0.5981], ["Zn", "3a", 0, 0, 0.7988], ["S", "3a", 0, 0, 0.0503], ["S", "3a", 0, 0, 0.2465], ["S", "3a", 0, 0, 0.4524], ["S", "3a", 0, 0, 0.6484], ["S", "3a", 0, 0, 0.8449]], "relaxed_in": "r²SCAN", "starting_structure": "a calculated one from the Alexandria database", "slab": {"atoms": 80, "thickness_A": 16.4, "surface_cell": {"a": 4.08, "b": 28.92, "gamma": 90.0}}}, "ground_state": {"method": "r²SCAN", "program": "dft", "energy_above_hull_meV_per_atom": 24, "magnetic_order": "none"}, "notes_on_the_results": {"notes": ["As cut, the slab has an electric field inside, from a polar cut or from charge that passes between its sides, and it wasn't relaxed. Another termination of this face needn't have one. Such a field tilts a slab's levels, and makes its energy depend on its thickness. So its figures are unreliable, and none is given as a value."], "on_the_method": {"known_error": "None applies, since it gives no value."}}, "run_times": {"this_property": ["The learned potential PET-OMat, first guess at the structure, which DFT may not use (10 atoms): 10 s on 4 vCPUs (AMD EPYC).", "The learned potential PET-OMat, screening and relaxations of candidate slabs, 5 runs (at most 128 atoms): from 48 s (1 face) to 3.5 min (14 faces) on 16 vCPUs, summing to 9.1 min.", "r²SCAN relaxation in a fixed cell (50 atoms, 3 k-points, cell with vacuum, 4 steps): 28 s on 16 vCPUs (AMD EPYC).", "r²SCAN relaxation in a fixed cell (80 atoms, 3 k-points, cell with vacuum, 4 steps): 5 s on one H100 GPU.", "r²SCAN single point, 14 runs: from 25 s (50 atoms, 6 k-points, cell with vacuum) to 9.1 min (90 atoms, 32 k-points, cell with vacuum) on 16 vCPUs (AMD EPYC), summing to 42 min.", "r²SCAN single point, 7 runs: from 9 s (10 atoms, 60 k-points) to 4.8 min (80 atoms, 6 k-points, cell with vacuum) on 4 vCPUs, summing to 7.2 min.", "r²SCAN single point, 3 runs (cell with vacuum): from 4 s (80 atoms, 5 k-points) to 13 s (90 atoms, 32 k-points) on one H100 GPU, summing to 23 s.", "r²SCAN single point with band energies (80 atoms, 6 k-points, bands at 17 k-points, cell with vacuum): 8 s on one H100 GPU.", "r²SCAN single point with band energies, 2 runs (10 atoms, bands at 1 k-point): 3 s (25 k-points) and 10 s (49 k-points) on 4 vCPUs (AMD EPYC).", "HSE06 single point (10 atoms, 49 k-points): 13 s on 16 vCPUs (AMD EPYC).", "HSE06 single point (50 atoms, 2 k-points, cell with vacuum): 16 min on 16 vCPUs (AMD EPYC).", "Together these used 19 vCPU-hours and 36 s of an H100.", "These runs were for 8 cuts of its faces together."]}}